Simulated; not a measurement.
{"formula": "C12H24Cl2CuN4O18Sr2", "space_group": "P-1", "property": "band gap", "method": {"name": "HSE06, without phonons or spin–orbit coupling", "program": "dft", "known_error": "In our tests on nine magnetic oxides of copper, HSE06's gap was always wider than the measured one, by 1.4 eV on average."}, "notes": ["The least direct gap is taken within one spin.", "Excitations within a partly filled d shell can absorb light far below this gap.", "Coordinates of k are in the reciprocal axes of the conventional cell.", "The remaining notes are on the crystal's structure and ground state.", "r²SCAN binds monovalent Cu in oxides too weakly against divalent Cu and the metal, by about 0.1 eV for each Cu atom in our test against measurement. So it makes Cu₂O unstable against CuO and Cu, though the real one is stable. r²SCAN binds monovalent Cu in halides too weakly against divalent Cu and the metal, by 0.3 to 0.5 eV for each Cu atom in our tests against measurement. So it makes the real CuCl, CuBr and CuI unstable, and halides with less Cu too stable.", "r²SCAN+rVV10 can choose the wrong magnetic order, or give one to a crystal that really has none."], "caution": "The crystal's structure or ground state is in some doubt; see the notes after the results.", "values": {"band_gap_eV": 3.66, "gap_type": "between opposite spins", "valence_top_at": "zone-boundary point k = (0, 0.5, 0.5)", "conduction_bottom_at": "zone-boundary point k = (0, 0, 0.5)", "least_direct_gap_eV": 3.7, "least_direct_gap_at": "zone-boundary point k = (0, 0, 0.5)", "sizes_of_the_largest_moments_within_atomic_spheres_μB": {"Cu": 0.75}}, "structure": {"cell": {"a": 6.581, "b": 7.536, "c": 13.238, "alpha": 82.24, "beta": 80.1, "gamma": 80.64}, "sites": [["Sr", "2i", 0.2632, 0.1133, 0.4014], ["Cu", "1a", 0, 0, 0], ["C", "2i", 0.0108, 0.9443, 0.2091], ["C", "2i", 0.1594, 0.1537, 0.8064], ["C", "2i", 0.2761, 0.2347, 0.6146], ["C", "2i", 0.2828, 0.245, 0.7272], ["C", "2i", 0.3397, 0.2293, 0.9245], ["C", "2i", 0.4562, 0.3271, 0.8444], ["O", "2i", 0.034, 0.9651, 0.2974], ["O", "2i", 0.1146, 0.4431, 0.1244], ["O", "2i", 0.1352, 0.4247, 0.3248], ["O", "2i", 0.1234, 0.0009, 0.1255], ["O", "2i", 0.14, 0.8147, 0.5054], ["O", "2i", 0.1618, 0.3519, 0.5655], ["O", "2i", 0.398, 0.1057, 0.577], ["O", "2i", 0.4228, 0.0985, 0.2149], ["O", "2i", 0.406, 0.6969, 0.6462], ["N", "2i", 0.1889, 0.1483, 0.9046], ["N", "2i", 0.4267, 0.3369, 0.7469], ["H", "2i", -0.0022, 0.3931, 0.1081], ["H", "2i", 0.0229, 0.5054, 0.3612], ["H", "2i", 0.1137, 0.7227, 0.4667], ["H", "2i", 0.1559, 0.5281, 0.0649], ["H", "2i", 0.1228, 0.4445, 0.2512], ["H", "2i", 0.2374, 0.7546, 0.5522], ["H", "2i", 0.3182, 0.0785, 0.175], ["H", "2i", 0.3647, 0.2221, 1.0037], ["H", "2i", 0.3182, 0.741, 0.7066], ["H", "2i", 0.4262, 0.6002, 0.1393], ["H", "2i", 0.4898, 0.8225, 0.8312], ["H", "2i", 0.5497, 0.4313, 0.3317], ["Cl", "2i", 0.2614, 0.7022, 0.9339]], "relaxed_in": "r²SCAN+rVV10", "starting_structure": "a measured one from the Crystallography Open Database"}, "ground_state": {"method": "r²SCAN+rVV10", "program": "dft", "energy_above_hull_meV_per_atom": 131, "band_gap_eV": 1.58, "magnetic_order": "ferromagnetic", "kind_of_order_is_decided_in_this_method": false}, "notes_on_the_results": {"notes": ["The valence top is in the minority spin, and the conduction bottom in the other.", "The remaining notes are on the crystal's structure and ground state.", "Its volume ends 5% smaller than in the measured structure from which it began. The calculation leaves out thermal and zero-point expansion.", "The magnetic order is undecided, since the lowest states are too close to rank with confidence."]}, "run_times": {"this_property": ["HSE06 single point with band energies (63 atoms, 18 k-points, bands at 7 k-points, spin-polarised): 99 s on 32 vCPUs (AMD EPYC)."]}}